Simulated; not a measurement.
{"film": "amorphous In–Ga–Zn oxide (In:Ga:Zn = 3:1:2)", "defect": "an oxygen vacancy", "method": "Plane-wave PAW DFT in VASP 6.6.1, with the potentials In_d, Ga_d_GW, Zn, O and H, at 450 eV, in a periodic amorphous cell of about 72 metal atoms, made self-consistent at the one k-point (¼, ¼, ¼). Each run begins with a rough one in PBEsol, which in a charged cell gives a BRMIX warning, as it starts from neutral atoms. Every run is a single point at a structure that r²SCAN relaxed in our DFT code, in a cell that a learned potential had quenched. A defect's structure is a minimum from a search about one site. It needn't be the lowest there, nor its charge the stable one. The cell has one defect for about 100 O, and a uniform background cancels any charge. Its O are matched to the perfect film's by the least movement, which also names any vacant site, and a distance from the defect is from the nearest of that site and its H. The O K edge is the absorption of X-rays by one O's 1s electron, in the dipole approximation, as the mean of three polarisations. The cell is made self-consistent, without spin, with a whole 1s electron or half of one taken from that O and from the cell, in the meta-GGA r²SCAN or LAK. With that density held, the empty levels are found at four special k-points. A line's energy is its level, plus the cost in total energy of the whole hole in the same functional, plus one constant for each method, which puts crystalline ZnO's highest peak at 537.6 eV, the median of seven published spectra, which span 1.1 eV. Lines are Gaussians, 1 eV wide at half height, and there are no vibrations or excitations of a second electron. Everything is for 528 to 548 eV. The edge is where the cross-section first reaches 0.25 Mb, the mean energy is weighted by it, and a peak is a maximum that stands out by 3% of the highest. An initial-state shift is the depth of r²SCAN's 1s level with no hole, less the mean in the perfect cell. For that, the levels of the half of the atoms that lie furthest from the defect are aligned with the perfect cell's. The O is the hydroxyl's, or at a vacancy the one within 4 Å whose level the vacancy changes most, up or down. It's compared with the O at the same site of the perfect film. A film's spectrum would be the mean over all its O. The initial-state shifts aren't corrected for the charged defect's periodic images or background. In, Ga and Zn count as bonded to O within 2.65, 2.35 and 2.5 Å, and to H within 2.45, 2.2 and 2.25, and H to O within 1.3.", "film's_making": "The film is modelled by 7 cubic, periodic and stoichiometric cells of 168 atoms, with no surface and no hydrogen of their own. A learned potential cooled each from a melt, at 10 K/ps from 1,900 to 700 K, at no pressure. 1 more of this film's cells was dropped for beginning to crystallise. r²SCAN relaxed the cells to zero pressure, though a cube keeps a shear stress of about 1 GPa, and aged them: it put a vacancy (neutral, and +2) or a proton at each O, or a hydride beside each metal atom, relaxed, undid that and relaxed again, and kept any form that was over 0.04 eV lower with no O–O or metal–metal bond. A wider search can still find lower ones. A sputtered or ALD film isn't made so, and its structure may differ.", "known_errors": "At three sites in r²SCAN with a whole hole, a 3×3×3 mesh in place of the four k-points changed the cross-section by 1% on average, and moved the edge and peaks by at most 0.1 eV, though a faint peak can come or go. No larger cell was tried, and no second code has repeated a spectrum.", "lab_check": "Six measured peaks of crystalline β-Ga₂O₃, In₂O₃ and Mg(OH)₂ were compared with our nearest ones. On the scale that we had fixed beforehand, from the highest peaks of ZnO and MgO, r²SCAN's with a whole hole were 1.0 eV off on average, or 30% of the peaks' spacing, which misses our bar of 15%. That matched different peaks of MgO, so after seeing the spectra we set the scale here on ZnO alone. On it the miss is 0.5 eV (15%) with a whole hole in either functional, which is no fresh test. Half a hole does as well on the oxides, but gives no separate first peak in the hydroxide. The heights weren't checked, and we found no measured spectrum of a film like these or of a defect.", "series": "O K edges: oxygen vacancies in amorphous In–Ga–Zn oxide (In:Ga:Zn = 3:1:2)", "cell": {"name": "cell 4, site 155", "atoms_with_no_defect": "In36 Ga12 Zn24 O96", "side_Å": 12.93, "film's_density_g/cm³": 6.19}, "charge": "+2", "metals_about_the_vacant_site_in_the_perfect_film": "In3Zn", "atoms_within_4_Å_of_the_defect_or_described_below,_by_their_numbers_in_this_cell,_xyz_in_Å": "the vacant site: 0.00 0.00 0.00; O 123: 0.58 0.27 -1.62; O 87: -1.36 -1.14 0.05; Zn 50: 0.50 -1.56 -0.87; In 8: -1.38 0.78 -0.97; O 143: 0.15 2.02 0.55; In 25: 1.74 1.81 -0.84; In 1: -1.32 -1.48 2.07; O 145: -0.33 0.16 2.95; In 17: 1.26 1.35 2.38; O 163: 2.58 -1.66 -0.77; O 106: -2.61 1.95 0.29; O 124: 2.89 1.36 0.98; O 121: -0.64 -2.13 -2.51; O 114: 0.56 -3.50 -0.33; Zn 51: 3.52 -0.60 0.78; O 94: -2.96 -0.22 -2.24; In 22: -1.35 3.27 1.36; O 137: -1.59 2.08 -2.74; O 107: -3.07 -0.14 2.47; O 80: 0.05 -2.93 2.63", "about_this_form": ["The perfect film here is a lower form of the cell, to which the search for this defect led."], "O": "atom 124", "is": "the most changed O within 4 Å", "neighbours_(and_how_many_O_each_metal_has)": "Zn at 2.07 Å (4 O), In at 2.15 Å (5 O), In at 2.20 Å (5 O), In at 2.25 Å (5 O)", "from_the_defect_Å": 3.34, "in_the_perfect_film": "Zn at 1.95 Å (4 O), In at 2.03 Å (5 O), In at 2.09 Å (5 O)", "moved_from_there_Å": 0.27, "initial-state_shift_in_r²SCAN_eV": 0.79, "of_which_the_change_from_the_perfect_film_eV": 0.7, "absorption_in_the_perfect_film": {"cross-section_in_Mb_at_every_0.5_eV_from_528_eV": {"r²SCAN, whole hole": "0.00 0.00 0.00 0.00 0.03 0.11 0.22 0.36 0.57 0.79 0.89 0.78 0.64 0.59 0.71 0.88 0.92 0.84 0.67 0.55 0.51 0.51 0.50 0.45 0.43 0.44 0.40 0.35 0.31 0.31 0.33 0.36 0.40 0.46 0.47 0.43 0.42 0.44 0.46 0.46 0.45", "r²SCAN, half a hole": "0.00 0.00 0.00 0.01 0.06 0.14 0.25 0.39 0.56 0.80 0.98 0.87 0.65 0.63 0.77 0.97 1.13 1.11 0.87 0.70 0.64 0.63 0.58 0.54 0.57 0.57 0.50 0.43 0.39 0.38 0.39 0.42 0.50 0.52 0.49 0.46 0.47 0.49 0.50 0.51 0.51", "LAK, whole hole": "0.00 0.00 0.00 0.00 0.04 0.13 0.23 0.39 0.61 0.81 0.86 0.77 0.64 0.61 0.72 0.85 0.87 0.79 0.63 0.53 0.48 0.47 0.46 0.42 0.41 0.41 0.38 0.33 0.31 0.31 0.33 0.36 0.40 0.47 0.47 0.42 0.41 0.45 0.47 0.46 0.44"}, "peaks_in_eV_(and_Mb)": {"r²SCAN, whole hole": "532.9 (0.89), 535.8 (0.93), 544.7 (0.48)", "r²SCAN, half a hole": "533.0 (0.99), 536.2 (1.16), 540.2 (0.58), 544.4 (0.52)", "LAK, whole hole": "532.8 (0.87), 535.8 (0.88), 544.7 (0.48), 546.9 (0.47)"}, "edge_eV": {"r²SCAN, whole hole": 531.13, "r²SCAN, half a hole": 531.0, "LAK, whole hole": 531.09}, "mean_energy_eV": {"r²SCAN, whole hole": 538.46, "r²SCAN, half a hole": 538.51, "LAK, whole hole": 538.42}}, "absorption_with_the_defect": {"cross-section_in_Mb_at_every_0.5_eV_from_528_eV": {"r²SCAN, whole hole": "0.00 0.00 0.00 0.00 0.00 0.02 0.07 0.16 0.37 0.79 1.36 1.43 0.99 0.70 0.63 0.62 0.64 0.73 0.74 0.68 0.62 0.58 0.50 0.39 0.37 0.40 0.40 0.36 0.35 0.35 0.36 0.36 0.36 0.34 0.32 0.34 0.37 0.38 0.39 0.43 0.47", "r²SCAN, half a hole": "0.00 0.00 0.00 0.00 0.01 0.05 0.12 0.22 0.36 0.73 1.33 1.55 1.19 0.86 0.74 0.74 0.85 0.95 0.94 0.83 0.77 0.72 0.61 0.51 0.51 0.53 0.48 0.45 0.44 0.44 0.43 0.43 0.39 0.36 0.37 0.39 0.39 0.41 0.44 0.48 0.50", "LAK, whole hole": "0.00 0.00 0.00 0.00 0.00 0.03 0.08 0.18 0.44 0.91 1.43 1.35 0.91 0.65 0.57 0.55 0.63 0.74 0.72 0.65 0.59 0.56 0.46 0.36 0.34 0.37 0.38 0.35 0.34 0.35 0.36 0.36 0.36 0.35 0.32 0.34 0.38 0.38 0.39 0.43 0.47"}, "peaks_in_eV_(and_Mb)": {"r²SCAN, whole hole": "533.3 (1.49), 536.7 (0.75), 540.7 (0.41)", "r²SCAN, half a hole": "533.4 (1.57), 536.7 (0.97)", "LAK, whole hole": "533.2 (1.49), 536.6 (0.74), 540.8 (0.39)"}, "edge_eV": {"r²SCAN, whole hole": 531.75, "r²SCAN, half a hole": 531.64, "LAK, whole hole": 531.67}, "mean_energy_eV": {"r²SCAN, whole hole": 538.16, "r²SCAN, half a hole": 538.22, "LAK, whole hole": 538.13}}, "change_from_the_perfect_film_eV": {"edge": {"r²SCAN, whole hole": 0.62, "r²SCAN, half a hole": 0.64, "LAK, whole hole": 0.58}, "mean energy": {"r²SCAN, whole hole": -0.3, "r²SCAN, half a hole": -0.3, "LAK, whole hole": -0.29}}, "run_times": ["r²SCAN ground state, with core levels and field gradients, in VASP, 2 runs (167 to 168 atoms): 515 to 606 s each on 16 vCPUs (AMD EPYC).", "r²SCAN single point with a core hole, and its absorption at that density, in VASP, 2 runs (167 to 168 atoms): 1,737 to 2,490 s each on 16 vCPUs (AMD EPYC).", "r²SCAN single point with half a core hole, and its absorption at that density, in VASP, 2 runs (167 to 168 atoms): 1,418 to 2,008 s each on 16 vCPUs (AMD EPYC, Intel Xeon).", "LAK single point with a core hole, and its absorption at that density, in VASP, 2 runs (167 to 168 atoms): 2,267 to 2,634 s each on 16 vCPUs (AMD EPYC, Intel Xeon).", "LAK ground state, with core levels and field gradients, in VASP, 2 runs (167 to 168 atoms): 695 to 834 s each on 16 vCPUs (AMD EPYC, Intel Xeon)."]}